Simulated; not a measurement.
{"formula": "Hf2NiSi3", "space_group": "Fmmm", "property": "optical response and colour of a metal", "method": {"name": "r²SCAN", "program": "dft", "known_error": "In our tests on 21 metals, its reflectance near 633 nm missed the measured one by 4 percentage points in the median, but by 19 to 28 in copper, TiN and AuAl₂, and in an earlier test by 38 in VN."}, "notes": ["The spectrum is that of independent particles, without local fields or spin–orbit coupling. The free electrons' damping isn't calculated, but taken as 0.1 eV. The transitions between bands are smeared by 0.1 eV, and their lifetimes, which would smooth peaks and dips, are left out.", "A reflectance is a flat surface's at normal incidence, and the colour is that of its mirror reflection in daylight. They and ε are means over polarisations. The film is free-standing and has that mean ε, and the sunlight is AM1.5G. The sphere is far smaller than the wavelength, and a value for a range is a mean over photon energy.", "The lowest plasmon is taken as the first energy at which ε₁ rises through zero with an ε₂ under 2, or under 5 if that zero is sharp. The strongest peak of energy loss can lie far higher. Over 8 eV ε₁ often grazes zero, so the plasmon can be many eV wide, and another zero could have counted. Its energy hasn't been tested against measurement."], "structure": {"cell": {"a": 7.251, "b": 7.666, "c": 13.277}, "sites": [["Hf", "8f", 0.25, 0.25, 0.25], ["Hf", "8g", 0.2402, 0, 0], ["Ni", "8i", 0, 0, 0.334], ["Si", "8i", 0, 0, 0.173], ["Si", "16m", 0, 0.2412, 0.4138]], "relaxed_in": "r²SCAN", "starting_structure": "a calculated one from the Alexandria database"}, "values": {"unscreened_plasma_energy_of_free_electrons_eV": 2.62, "least_unscreened_plasma_energy_over_polarisations_eV": 2.34, "polarisation_of_plasmon_and_onset": "along b", "lowest_plasmon_eV": 18.74, "interband_onset_eV": null, "reflectance_percent": {"450 nm": 51, "550 nm": 50, "633 nm": 50, "650 nm": 49}, "permittivity_at_633_nm": {"ε1": 10, "ε2": 21}, "interband_ε2": {"0.5 eV": 59, "0.75 eV": 43, "1 eV": 36, "1.25 eV": 28, "1.5 eV": 23, "2 eV": 21, "3 eV": 19, "5 eV": 13}, "colour_CIELAB": {"L*": 76, "a*": 0, "b*": -1, "C*": 1}, "sunlight_absorbed_by_an_opaque_piece_percent": 46, "daylight_through_a_10_nm_film_percent": 20, "width_of_hyperbolic_range_eV": 0.0, "absorption_of_a_small_sphere_in_water_um2_per_um3": {"400 to 700 nm": 10, "700 to 1350 nm": 4.9}, "mean_interband_ε2_from_800_to_2500_nm": 36}, "ground_state": {"method": "r²SCAN", "program": "dft", "energy_above_hull_meV_per_atom": 80, "magnetic_order": "none"}, "notes_on_the_results": {"notes": ["The free electrons' plasma energy is 2.62 eV (2.7 along a, 2.8 along b and 2.3 along c). The plasmon is given for light polarised along b, where the crystal conducts best. That polarisation's ε₁ first rises through zero at 0.56 eV, but with an ε₂ of 50 that is too damped to count as a plasmon. The lowest zero that is sharp, or has little loss, is the plasmon at 18.74 eV.", "For light polarised along b, the ε₂ of the transitions between bands is already over 1 at 0.3 eV, the lowest energy that is looked at, so no onset is given. A clear window, in which it stays under 1 just above the plasmon, is looked for only where the plasmon lies under 5 eV.", "The absorption of a small sphere of it in water has no strong, clear peak between 0.5 and 5 eV, but rises to 40 μm² per μm³ by 5 eV. The sphere's plasmon needs ε₁ near −3.5 and a small ε₂.", "From 2.88 eV to 4.74 eV, ε₁ is negative for one polarisation and positive for another, and that is the widest of several such stretches. But to count as hyperbolic it has to be larger in size than ε₂ in both, and no such range is 0.05 eV wide. Within that stretch it comes nearest at 3.60 eV, where ε is −1.1 + 15i along a, −0.13 + 17i along b and 4.1 + 15i along c."]}, "run_times": {"this_property": ["r²SCAN single point with independent-particle optics (12 atoms, 360 k-points, 170 bands, k·p interpolation between the k-points): 5.8 min on 4 vCPUs (AMD EPYC)."]}}